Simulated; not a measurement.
{"formula": "La2NiAg2", "space_group": "C2/m", "property": "electric field gradients and quadrupole couplings", "method": {"name": "r²SCAN", "program": "our DFT code", "known_error": "In our tests on 74 crystals, 83 quadrupole couplings of various elements lay typically 10% from the measured ones, and within 25% four times in five, though small ones can be far off."}, "notes": ["The gradients are for atoms at rest. Vzz is the tensor's principal value of largest size. A coupling is the size of eQVzz/h, for the isotope's tabulated quadrupole moment Q (Stone, IAEA, INDC(NDS)-0833, 2021). A site's number counts its element's sites in the structure's order.", "The gradient at Ni is less sure than the known error says. In our repeats of gradients over 0.3 × 10²¹ V/m² that passed our other checks, our DFT code's and VASP's sizes differed by over a quarter at 17 of 48 sites of Ni and 12 of 44 of Ir, against 4% of all others."], "caution": "Some of these results are doubtful; see the notes after them.", "structure": {"cell": {"a": 11.395, "b": 3.991, "c": 12.02, "beta": 115.03}, "sites": [["La", "4i", 0.0612, 0, 0.3562], ["La", "4i", 0.2002, 0, 0.1226], ["Ni", "4i", 0.2839, 0, 0.6978], ["Ag", "4i", 0.369, 0, 0.4164], ["Ag", "4i", 0.4786, 0, 0.1139]], "relaxed_in": "r²SCAN", "starting_structure": "a calculated one from the Alexandria database"}, "values": {"sites": {"La1": {"Vzz_1e21_V_per_m2": -1.28, "asymmetry": 0.87, "Vzz_axis": "at 43° to its shortest bond (to Ni)", "isotope": "139La", "quadrupole_coupling_size_MHz": 6.4, "highest_NQR_line_MHz": 1.26}, "La2": {"Vzz_1e21_V_per_m2": -5.12, "asymmetry": 0.05, "Vzz_axis": "at 60° to its shortest bond (to Ni)", "isotope": "139La", "quadrupole_coupling_size_MHz": 25.5, "highest_NQR_line_MHz": 5.46}, "Ni": {"Vzz_1e21_V_per_m2": -7.52, "asymmetry": 0.47, "isotope": "61Ni", "quadrupole_coupling_size_MHz": 29.4, "highest_NQR_line_MHz": 15.3}, "Ag1": {"Vzz_1e21_V_per_m2": 10.2, "asymmetry": 0.62}, "Ag2": {"Vzz_1e21_V_per_m2": -10.9, "asymmetry": 0.16}}}, "ground_state": {"method": "r²SCAN", "program": "our DFT code", "energy_above_hull_meV_per_atom": 37, "magnetic_order": "none"}, "notes_on_the_results": {"notes": ["At Ni, Ag1 and Ag2, a coarser mesh of k-points may change the gradient by up to a quarter, or by 0.04 × 10²¹ V/m² where it is small.", "Where the asymmetry is near 1, Vzz's sign and axis say little."]}, "run_times": {"this_property": ["Our DFT code, r²SCAN single point with electric field gradients, 2 runs (10 atoms): 30 s (800 k-points) and 37 s (1,800 k-points) on 16 vCPUs."]}}